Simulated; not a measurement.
{"formula": "ZnS", "space_group": "P6_3mc", "property": "relaxed structure and formation energy", "method": {"name": "r²SCAN", "program": "dft", "known_error": "On compounds other than oxides and halides in our tests, it missed measured formation enthalpies by 0.06 eV per atom and volumes by 1.6% on average. Its competing phases and elements may have used one too. Put on one zero, their energies agreed within 0.13 meV per atom in nine of ten, but about one magnetic run in fifty ended in another state."}, "notes": ["A learned potential took the relaxation's first steps, and DFT finished it. No distortion of lower symmetry was looked for, except any that an order of spins or orbitals brings, so the crystal may be unstable against one.", "The hull is built from a list of measured and predicted phases of these elements, in the same method. Most of those were relaxed by a learned potential and then loosely by DFT, which in a few left the potential's cell as it was.", "A label such as Zn1 counts that element's sites, in the structure's order.", "The formation energy is relative to hcp Zn and orthorhombic S₈.", "The gap in r²SCAN is typically 20 to 30% too narrow, by our tests."], "values": {"formation_energy_eV_per_atom": -0.981, "energy_above_hull_meV_per_atom": 0, "cohesive_energy_eV_per_atom": 3.19, "band_gap_eV": 2.72, "gap_is_direct": true, "least_direct_gap_eV": 2.72, "density_g_per_cm3": 4.13, "volume_Å3_per_atom": 19.58, "magnetic_order": "none", "dimensions_of_bonding": 3, "is_polar": true, "nearest_neighbours_Å": {"Zn–S": 2.33}, "neighbours": {"Zn1, Zn2, Zn3 and Zn4": "4 S at 2.33 to 2.34 Å [ZnS₄ tetrahedron]", "S1, S2, S3 and S4": "4 Zn at 2.33 to 2.34 Å"}, "shortest_distances_of_other_pairs_Å": {"Zn–Zn": 3.81}, "lowest_mixture_of_other_formulas": [{"formula": "ZnS2", "space_group": "Pa-3", "share_of_atoms": 0.75, "formation_energy_eV_per_atom": -0.51, "structure_is_from": "the Materials Project"}, {"formula": "Zn", "share_of_atoms": 0.25}], "energy_above_that_mixture_meV_per_atom": -599}, "measured": ["Measured at an unlisted temperature: a = 3.820 Å and c = 24.960 Å (Evans and McKnight, American Mineralogist 44, 1210, 1959; COD 9000086). The relaxed volume is 0.7% smaller. In the measured cell, the relaxed fractional coordinates put every atom within 0.01 Å of its measured place.", "Measured: band gap 3.83 eV (8H).", "Measured on ZnS (phase not stated): cohesive energy 3.16 eV per atom.", "Measured on ZnS (phase not stated): cohesive energy 3.18 eV per atom (heats of formation).", "Measured on ZnS (phase not stated): cohesive energy 615.51 kJ/mol (enthalpy of atomisation at 298.15 K).", "Measured on ZnS (wurtzite, P63mc): density 4088 kg/m³ (298 K).", "Measured on ZnS (phase not stated): density 4.079 g/cm³ (300 K).", "Measured on ZnS (phase not stated): density 4 g/cm³ (powder, typical pigment grade).", "Measured on ZnS (phase not stated): formation enthalpy -205.98 kJ/mol (298.15 K).", "Measured on ZnS (phase not stated): formation enthalpy -202.9 kJ/mol (298 K).", "Measured: volume 19.71 Å³/atom (8-layer polytype, diffraction)."], "structure": {"cell": {"a": 3.81, "c": 24.913}, "sites": [["Zn", "2a", 0, 0, 0], ["Zn", "2b", "1/3", "2/3", 0.1249], ["Zn", "2b", "1/3", "2/3", 0.3751], ["Zn", "2b", "1/3", "2/3", 0.75], ["S", "2a", 0, 0, 0.0937], ["S", "2b", "1/3", "2/3", 0.2186], ["S", "2b", "1/3", "2/3", 0.4688], ["S", "2b", "1/3", "2/3", 0.8438]], "relaxed_in": "r²SCAN", "before_relaxation": {"source": "a measured one from the Crystallography Open Database", "space_group": "P6_3mc", "cell": {"a": 3.82, "c": 24.96}, "sites": [["Zn", "2a", 0, 0, 0], ["Zn", "2b", "1/3", "2/3", 0.125], ["Zn", "2b", "1/3", "2/3", 0.375], ["Zn", "2b", "1/3", "2/3", 0.75], ["S", "2a", 0, 0, 0.0938], ["S", "2b", "1/3", "2/3", 0.2188], ["S", "2b", "1/3", "2/3", 0.4688], ["S", "2b", "1/3", "2/3", 0.8438]]}}, "notes_on_the_results": {"notes": ["Through its 4 S, each Zn shares corners with 12 Zn (Zn–S–Zn 109 to 110°).", "Another structure of this formula, a measured one (COD 9000107) in space group F-43m, lies 1 meV per atom below the crystal, which counts as a tie, and has nearly the same volume.", "No moments survive from a start with parallel spins.", "The band gap is direct, at Γ."]}, "run_times": {"relaxation_and_ground_state": ["r²SCAN single point, 2 runs (16 atoms): 13 s (36 k-points, spin-polarised) and 23 s (200 k-points) on 4 vCPUs.", "r²SCAN relaxation (16 atoms, 36 k-points, 3 steps): 7 s on 4 vCPUs (Intel Xeon 6975P-C).", "r²SCAN single point with band energies, 2 runs (16 atoms, 36 k-points): 12 s (bands at 3 k-points) and 17 s (bands at 42 k-points) on 4 vCPUs.", "Together these used 4.8 vCPU-minutes."]}}